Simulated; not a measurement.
{"formula": "ZrN", "space_group": "P6_3/mmc", "property": "Bader charges", "method": {"name": "r²SCAN, with Bader's analysis of the density", "program": "our DFT code", "known_error": "In our tests on over 100 crystals, our DFT code's and VASP's mean charges of an element differed by 0.01 e in the median, and by about 0.3 e at most, in perchlorates, where our DFT code's match a calculation with all the electrons."}, "notes": ["A Bader charge is not an oxidation state: in a salt it's usually smaller, and in an alloy it also counts how the atoms share the space.", "Our own script averages the atoms' charges, and gives any maximum of the density on a bond between two like atoms of a non-metal or metalloid to those atoms.", "Electrons between the atoms, as in an electride, count as an atom's unless the density has a maximum there."], "caution": "The crystal's structure or ground state is in some doubt; see the notes after the results.", "values": {"mean_charges_e": {"Zr": 1.89, "N": -1.89}, "mean_basin_volumes_Å3": {"Zr": 12.1, "N": 12.1}}, "structure": {"cell": {"a": 3.186, "c": 5.486}, "sites": [["Zr", "2c", "1/3", "2/3", 0.25], ["N", "2a", 0, 0, 0]], "relaxed_in": "r²SCAN", "starting_structure": "a calculated one from the Materials Project"}, "ground_state": {"method": "r²SCAN", "program": "our DFT code", "energy_above_hull_meV_per_atom": 59, "magnetic_order": "none"}, "notes_on_the_results": {"notes": ["The remaining notes are on the crystal's structure and ground state.", "The crystal lies 59 meV per atom above another structure of this formula, one from our own calculations in space group P6_3/mmc too but with its atoms arranged differently.", "Another structure of this formula, a measured one (COD 1538058) in space group Fm-3m, lies 42 meV per atom below the crystal."]}, "run_times": {"this_property": ["Our DFT code, r²SCAN single point with Bader charges (4 atoms, 5,292 k-points): 14 s on 4 vCPUs (AMD EPYC)."]}}